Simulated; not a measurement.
{"formula": "PbNiSi2O6", "space_group": "C2/c", "property": "relaxed structure and formation energy", "method": {"name": "r²SCAN+U (U = 2.4 eV on Ni)", "program": "dft", "known_error": "On oxides and halides with a U in our tests, it missed measured formation enthalpies by 0.03 eV per atom and volumes by 1% on average. Its competing phases and elements may have used any of our builds. Put on one zero, their energies agreed within 0.13 meV per atom in nine of ten, but about one magnetic run in fifty ended in another state."}, "notes": ["A learned potential took the relaxation's first steps, and DFT finished it. No distortion of lower symmetry was looked for, except any that an order of spins or orbitals brings, so the crystal may be unstable against one.", "The values with spin–orbit coupling rest on a further run, with no atom moved and the spins started along c. All the others leave it out. In our tests on four compounds of Pb, formation energies lay 0.12 eV per atom below measured enthalpies on average without the coupling, and 0.03 below with it.", "The hull is built from a list of measured and predicted phases of these elements, in the same method. Most of those were relaxed by a learned potential and then loosely by DFT, which in a few left the potential's cell as it was.", "The energies of the metals with a U, and of O₂, F₂ and Cl₂, each have a shift that is fitted to measured formation enthalpies.", "A label such as O1 counts that element's sites, in the structure's order.", "The formation energy is relative to fcc Pb, Ni's fitted energy, diamond Si and O₂'s fitted energy.", "Our list of phases has no other structure of this formula, so none was compared.", "Its gap is called direct or indirect in the zone of the magnetic cell, which is twice as large as the crystal's primitive cell and folds its bands.", "In our tests on oxides of divalent Mn or Ni, the gap in r²SCAN with a U was mostly too narrow, by up to 1.8 eV.", "r²SCAN+U can choose the wrong magnetic order, or give one to a crystal that really has none."], "structure": {"cell": {"a": 9.903, "b": 9.231, "c": 5.317, "beta": 105.11}, "sites": [["Pb", "4e", 0, 0.2102, 0.25], ["Ni", "4e", 0, 0.5944, 0.25], ["Si", "8f", 0.2171, 0.0895, 0.7879], ["O", "8f", 0.1129, 0.4213, 0.1355], ["O", "8f", 0.147, 0.2452, 0.712], ["O", "8f", 0.161, 0.0148, 0.0244]], "relaxed_in": "r²SCAN+U (U = 2.4 eV on Ni)", "before_relaxation": {"source": "a calculated one from the Open Quantum Materials Database", "space_group": "C2/c", "cell": {"a": 9.871, "b": 9.153, "c": 5.297, "beta": 105.1}, "sites": [["Pb", "4e", 0, 0.2076, 0.25], ["Ni", "4e", 0, 0.5934, 0.25], ["Si", "8f", 0.2168, 0.0909, 0.7895], ["O", "8f", 0.1123, 0.4223, 0.1342], ["O", "8f", 0.1483, 0.2495, 0.7115], ["O", "8f", 0.1574, 0.0161, 0.0259]]}}, "values": {"formation_energy_eV_per_atom": -2.394, "energy_above_hull_meV_per_atom": 20, "band_gap_eV": 3.85, "gap_is_direct": false, "least_direct_gap_eV": 3.9, "density_g_per_cm3": 5.92, "volume_Å3_per_atom": 11.73, "magnetic_order": "antiferromagnetic", "kind_of_order_is_decided_in_this_method": true, "net_moment_μB_per_formula_unit": 0.0, "formation_energy_with_spin_orbit_eV_per_atom": -2.36, "band_gap_with_spin_orbit_eV": 3.77, "dimensions_of_bonding": 3, "is_polar": false, "nearest_neighbours_Å": {"Si–O": 1.6, "Ni–O": 2.07, "Pb–O": 2.4}, "neighbours": {"Pb": "8 O at 2.40 to 2.87 Å", "Ni": "6 O (2 at 2.07, 2 at 2.12 and 2 at 2.13 Å) [NiO₆ octahedron, angles 82 to 99°]", "Si": "4 O at 1.60 to 1.67 Å [SiO₄ tetrahedron, angles 106 to 118°]", "O1": "1 Si at 1.63 Å, 2 Ni at 2.07 and 2.13 Å and 1 Pb at 2.40 Å", "O2": "1 Si at 1.60 Å, 1 Ni at 2.12 Å (Si–O–Ni 150°) and 1 Pb at 2.53 Å", "O3": "2 Si at 1.65 and 1.67 Å (141° apart) and 2 Pb at 2.79 and 2.87 Å"}, "shortest_distances_of_other_pairs_Å": {"Si–Si": 3.13, "Ni–Ni": 3.18, "Ni–Si": 3.21, "Pb–Ni": 3.21, "Pb–Si": 3.29}, "lowest_mixture_of_other_formulas": [{"formula": "PbSiO3", "space_group": "P2/c", "share_of_atoms": 0.5, "formation_energy_eV_per_atom": -2.46, "structure_is_from": "the Materials Project"}, {"formula": "Ni2SiO4", "space_group": "Fd-3m", "share_of_atoms": 0.35, "formation_energy_eV_per_atom": -2.048, "structure_is_from": "the Materials Project"}, {"formula": "SiO2", "space_group": "P3_221", "share_of_atoms": 0.15, "formation_energy_eV_per_atom": -3.12, "structure_is_from": "the Materials Project"}], "energy_above_that_mixture_meV_per_atom": 20}, "notes_on_the_results": {"notes": ["Through its 8 O, Pb shares edges with 2 Pb, 3 Ni and 4 Si, and corners with 4 Si. Through its 6 O, Ni shares edges with 3 Pb and 2 Ni, and corners with 6 Si. Through its 4 O, Si shares edges with 2 Pb, and corners with 2 Pb, 3 Ni and 2 Si (Si–O–Si 141°).", "Occupations of the d shells' natural orbitals, out of 1 for each spin, with U = 2.4 eV on Ni: Ni, majority 1.00 × 5 and minority 1.00 × 3, 0.13, 0.11."]}, "run_times": {"relaxation_and_ground_state": ["The learned potential PET-OMat, first guess at the structure, which DFT may not use (20 atoms): 11 s on 4 vCPUs (AMD EPYC).", "r²SCAN+U single point, 7 runs (20 atoms): from 6 s (30 k-points, light settings) to 37 s (48 k-points, spin-polarised) on 4 vCPUs (Intel Xeon), summing to 2.6 min.", "r²SCAN+U single point, 10 runs (spin-polarised): from 10 s (40 atoms, 16 k-points, light settings) to 29 s (40 atoms, 90 k-points) on 16 vCPUs (Intel Xeon), summing to 2.6 min.", "r²SCAN+U relaxation (20 atoms, 48 k-points, spin-polarised, 6 steps): 16 s on 16 vCPUs (Intel Xeon).", "r²SCAN+U single point with band energies, 3 runs (40 atoms, spin-polarised): from 24 s (16 k-points, bands at 12 k-points) to 70 s (90 k-points, bands at 29 k-points) on 16 vCPUs (Intel Xeon), summing to 2.6 min.", "r²SCAN+U+SOC single point with band energies (40 atoms, 16 k-points, bands at 12 k-points): 1.8 min on 16 vCPUs (Intel Xeon).", "Together these used 2.1 vCPU-hours."]}}